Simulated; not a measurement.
{"formula": "Mg3Pd3Ga8", "space_group": "Immm", "property": "relaxed structure and formation energy", "method": {"name": "r²SCAN", "program": "dft", "known_error": "On alloys and other crystals with few anions or none in our tests, it missed measured formation enthalpies by 0.05 eV per atom and volumes by 1.5% on average. Its competing phases and elements may have used any of our builds. Put on one zero, their energies agreed within 0.13 meV per atom in nine of ten, but about one magnetic run in fifty ended in another state."}, "notes": ["A learned potential took the relaxation's first steps, and DFT finished it. No distortion of lower symmetry was looked for, except any that an order of spins or orbitals brings, so the crystal may be unstable against one.", "The hull is built from a list of measured and predicted phases of these elements, in the same method. Most of those were relaxed by a learned potential and then loosely by DFT, which in a few left the potential's cell as it was.", "In our tests the cohesive energies of 22 transition metals missed by 0.4 eV per atom on average, and a compound carries its elements' errors in proportion.", "The states at the Fermi level are averaged over about 0.1 eV.", "A label such as Mg1 counts that element's sites, in the structure's order.", "The formation energy is relative to hcp Mg, fcc Pd (ferromagnetic in r²SCAN, unlike the real metal; the moments lower that metal by about 10 meV per Pd atom) and α-Ga.", "Our list of phases has no other structure of this formula, so none was compared."], "values": {"formation_energy_eV_per_atom": -0.348, "energy_above_hull_meV_per_atom": 60, "cohesive_energy_eV_per_atom": 3.22, "band_gap_eV": 0.0, "states_at_fermi_level_per_eV_per_atom": 0.29, "unenhanced_sommerfeld_coefficient_mJ_per_K2_per_mol_of_atoms": 0.68, "density_g_per_cm3": 6.44, "volume_Å3_per_atom": 17.51, "magnetic_order": "none", "dimensions_of_bonding": 3, "is_polar": false, "nearest_neighbours_Å": {"Ga–Ga": 2.49, "Pd–Ga": 2.56, "Mg–Pd": 2.76, "Mg–Ga": 2.93}, "neighbours": {"Mg1": "12 Ga (4 at 3.06 and 8 at 3.35 Å) and 4 Pd at 3.12 Å", "Mg2": "4 Pd (2 at 2.76 and 2 at 3.01 Å) and 8 Ga (4 at 2.93 and 4 at 3.22 Å)", "Pd1": "4 Ga at 2.56 Å, 4 Mg at 2.76 Å and 4 Pd at 3.15 Å [distorted cuboctahedron]", "Pd2": "6 Ga at 2.58 Å, 4 Mg (2 at 3.01 and 2 at 3.12 Å) and 2 Pd at 3.15 Å", "Ga1": "3 Pd (1 at 2.56 and 2 at 2.58 Å), 3 Ga (1 at 2.59 and 2 at 2.63 Å) and 3 Mg (2 at 2.93 and 1 at 3.06 Å) [1 more Ga at 3.04 Å]", "Ga2": "4 Ga (1 at 2.49, 1 at 2.59 and 2 at 2.63 Å), 1 Pd at 2.58 Å and 4 Mg (2 at 3.22 and 2 at 3.35 Å)"}, "shortest_distances_of_other_pairs_Å": {"Mg–Mg": 3.68}, "lowest_mixture_of_other_formulas": [{"formula": "MgPdGa2", "space_group": "Cmcm", "share_of_atoms": 0.857, "formation_energy_eV_per_atom": -0.476, "structure_is_from": "OQMD"}, {"formula": "Ga", "share_of_atoms": 0.143}], "energy_above_that_mixture_meV_per_atom": 60}, "structure": {"cell": {"a": 4.116, "b": 9.439, "c": 12.616}, "sites": [["Mg", "2a", 0, 0, 0], ["Mg", "4i", 0, 0, 0.354], ["Pd", "2d", 0.5, 0, 0.5], ["Pd", "4h", 0, 0.2523, 0.5], ["Ga", "8l", 0, 0.2817, 0.1206], ["Ga", "8l", 0, 0.368, 0.3151]], "relaxed_in": "r²SCAN", "before_relaxation": {"source": "a calculated one from the Alexandria database", "space_group": "Immm", "cell": {"a": 4.186, "b": 9.535, "c": 12.717}, "sites": [["Mg", "2a", 0, 0, 0], ["Mg", "4i", 0, 0, 0.355], ["Pd", "2d", 0.5, 0, 0.5], ["Pd", "4h", 0, 0.2539, 0.5], ["Ga", "8l", 0, 0.2798, 0.1197], ["Ga", "8l", 0, 0.3683, 0.3134]]}}, "notes_on_the_results": {"notes": ["No lower state came from starting with parallel or opposed spins.", "Its electrons could fill whole bands, but these overlap the next by at least 1.69 eV."]}, "run_times": {"relaxation_and_ground_state": ["The learned potential PET-MAD, first guess at the structure, which DFT may not use (14 atoms): 14 s on 4 vCPUs (Intel Xeon).", "r²SCAN single point, 9 runs (14 atoms): from 14 s (135 k-points, light settings) to 51 s (135 k-points, spin-polarised, light settings) on 4 vCPUs (Intel Xeon), summing to 4.4 min.", "r²SCAN single point, 5 runs: from 10 s (14 atoms, 400 k-points) to 20 s (28 atoms, 90 k-points, spin-polarised, light settings) on 16 vCPUs (AMD EPYC), summing to 74 s.", "r²SCAN relaxation, 2 runs (14 atoms): 8 s (160 k-points, 5 steps) and 25 s (400 k-points, 4 steps) on 16 vCPUs.", "r²SCAN single point with band energies (14 atoms, 288 k-points, bands at 166 k-points): 30 s on 16 vCPUs (Intel Xeon).", "Together these used 55 vCPU-minutes."]}}